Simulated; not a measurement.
{"series": "Capture at the levels of Sc_Ga–F_i in wurtzite GaN", "what_changes": "the charge", "about": "These values are gathered from the members' own records, and the series may have further members that aren't given here. A pair of members is compared in the methods that have both. The methods disagree on it if two put it in opposite orders, each by more than any stated margin, and it's otherwise too close to tell if one is within that margin. Signs are counted likewise. A percentage is null where the mean size is within the margin. Agreement between methods doesn't show that they're right.", "quantities": [{"quantity": "the level above the valence band, in eV", "methods_and_checks": ["DFT, in supercells of 120 to 224 sites, with the screened hybrid HSE06, r²SCAN with 1/ε∞ of exact exchange (DD-r²SCAN), the middle-range hybrid HISS and plain r²SCAN. Each has its own band edges and its own curves, along the line between the two charges' minima. A small v is a vacancy. HSE06's levels passed their lab check, missing 55 measured ones, mostly in Si, Ge and GaN, by 0.13 eV on average (10% of the gap), while HISS's and r²SCAN's failed it. HSE06's differences within a host missed by 0.14 eV, nearly their own mean size, its only three in oxides were about 0.4 eV too shallow, and no gate oxide or silicon nitride was checked."], "members": [{"member": "(+1/0)", "note": "0 is never the stable charge. Its own record has further notes. It's outside the gap in r²SCAN. The search for starts, in HSE06 or r²SCAN, met a state well under its own lowest Sc_Ga–F_i(+1), at this charge or another, in which the host had rearranged further or another defect had formed. That state wasn't taken as a start.", "HSE06": 0.68, "DD-r²SCAN": 0.65, "HISS": 0.96, "r²SCAN": -0.08}, {"member": "(0/-1)", "note": "0 is never the stable charge.", "HSE06": 0.51, "DD-r²SCAN": 0.77, "HISS": 0.92, "r²SCAN": 0.02}], "agreement": {"margin": 0.03, "all methods": {"on_each_member's_sign": {"agree": 0}, "on_each_pair's_order": {"agree": 0}}, "DD-r²SCAN against HSE06": {"on_each_member's_sign": {"agree": 2, "disagree": 0}, "on_each_pair's_order": {"agree": 0}, "mean_difference": 0.115, "mean_absolute_difference_as_percent_of_the_mean_size": 24.4, "mean_absolute_difference_in_changes_between_members_as_percent_of_their_mean_size": 170.6}, "HISS against HSE06": {"on_each_member's_sign": {"agree": 2, "disagree": 0}, "on_each_pair's_order": {"disagree": 0}, "mean_difference": 0.345, "mean_absolute_difference_as_percent_of_the_mean_size": 58.0, "mean_absolute_difference_in_changes_between_members_as_percent_of_their_mean_size": 76.5}, "r²SCAN against HSE06": {"on_each_member's_sign": {"agree": 0}, "on_each_pair's_order": {"agree": 0}, "mean_difference": -0.625, "mean_absolute_difference_as_percent_of_the_mean_size": 105.0, "mean_absolute_difference_in_changes_between_members_as_percent_of_their_mean_size": 158.8}}}, {"quantity": "the mean of the two charges' relaxation energies, in eV", "methods_and_checks": ["DFT, in supercells of 120 to 224 sites, with the screened hybrid HSE06, r²SCAN with 1/ε∞ of exact exchange (DD-r²SCAN), the middle-range hybrid HISS and plain r²SCAN. Each has its own band edges and its own curves, along the line between the two charges' minima. A small v is a vacancy. These missed their lab check: 20 in HSE06, mostly in GaN, were too large by 0.17 eV on average (53% of their mean), as an offset and not a factor, though changes within a host were good to 28%."], "members": [{"member": "(+1/0)", "note": "0 is never the stable charge. Its own record has further notes. HSE06's, DD-r²SCAN's, HISS's and r²SCAN's rest on an extended curve. In r²SCAN the relaxation energy of Sc_Ga–F_i(+1) is from a calculated point that the curves leave out, where the carrier has partly spread.", "HSE06": 2.78, "DD-r²SCAN": 2.73, "HISS": 3.19}, {"member": "(0/-1)", "note": "0 is never the stable charge. HSE06's, DD-r²SCAN's, HISS's and r²SCAN's rest on an extended curve.", "HSE06": 1.55, "DD-r²SCAN": 1.58, "HISS": 1.68}]}, {"quantity": "the classical barrier to capturing an electron, in eV, where the level is in the gap and the curves give one under 2.5", "methods_and_checks": ["DFT, in supercells of 120 to 224 sites, with the screened hybrid HSE06, r²SCAN with 1/ε∞ of exact exchange (DD-r²SCAN), the middle-range hybrid HISS and plain r²SCAN. Each has its own band edges and its own curves, along the line between the two charges' minima. A small v is a vacancy. These missed their lab check: half of 16 in HSE06 were 0.12 to 2.3 eV where the measured activation energy is under 0.09, so a high one doesn't show that the real capture is slow."], "members": [{"member": "(+1/0)", "note": "0 is never the stable charge. Its own record has further notes.", "DD-r²SCAN": 0.07}, {"member": "(0/-1)", "note": "0 is never the stable charge.", "r²SCAN": 0.06}]}, {"quantity": "the classical barrier to capturing a hole, in eV, where the level is in the gap and the curves give one under 2.5", "methods_and_checks": ["DFT, in supercells of 120 to 224 sites, with the screened hybrid HSE06, r²SCAN with 1/ε∞ of exact exchange (DD-r²SCAN), the middle-range hybrid HISS and plain r²SCAN. Each has its own band edges and its own curves, along the line between the two charges' minima. A small v is a vacancy. These missed their lab check: half of 16 in HSE06 were 0.12 to 2.3 eV where the measured activation energy is under 0.09, so a high one doesn't show that the real capture is slow."], "members": [{"member": "(+1/0)", "note": "0 is never the stable charge. Its own record has further notes."}, {"member": "(0/-1)", "note": "0 is never the stable charge. HSE06's, DD-r²SCAN's, HISS's and r²SCAN's rest on an extended curve.", "DD-r²SCAN": 0.05, "HISS": 0.04}]}]}